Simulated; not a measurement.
{"formula": "TiTa5C4", "space_group": "C2/m", "property": "surface energy and work function", "of": {"face": "(0 0 1)", "termination": "half a plane of Ta, with Ta at 1.04 Å and C at 1.51 Å beneath it as cut"}, "method": {"name": "r²SCAN on a slab", "program": "dft", "known_error": "In our r²SCAN tests, work functions were 0.2 eV too low on average and up to 0.7 (37 faces of 16 crystals), and five elements' mean surface energies within 21% of measurement; compounds' are untested."}, "notes": ["The surface stress is rough: in our test on one face of a metal, it went from 0.8 to 1.9 N/m with the mesh and the thickness.", "The cut leaves half of one plane on each side, and a face that ends in a whole plane can have very different values.", "The cut breaks 42.8 Ta–Ta (3.09 to 3.18 Å), 9.5 Ta–C (2.20 Å) and 4.8 Ti–Ta (3.09 Å) bonds per nm², for the two new faces together.", "The slab is bare and stoichiometric. A learned potential (PET-OMat) chose its cut and starting positions, from which r²SCAN relaxed it. A reconstruction may have been missed, and no other thickness was tried.", "The values leave out spin–orbit coupling."], "values": {"surface_energy_J_per_m2": 3.12, "work_function_eV": 3.47, "tensile_surface_stress_averaged_over_directions_N_per_m": 1.6, "outer_atoms_move_out_from_slab_middle_A": {"Ta": -0.19}}, "structure": {"cell": {"a": 13.586, "b": 3.095, "c": 6.184, "beta": 103.61}, "sites": [["Ti", "2a", 0, 0, 0], ["Ta", "2c", 0, 0, 0.5], ["Ta", "4i", 0.3342, 0, 0.6731], ["Ta", "4i", 0.3355, 0, 0.1589], ["C", "4i", 0.1653, 0, 0.0838], ["C", "4i", 0.4973, 0, 0.7506]], "relaxed_in": "r²SCAN", "starting_structure": "a calculated one from the Alexandria database", "slab": {"atoms": 60, "thickness_A": 18.0, "surface_cell": {"a": 6.19, "b": 6.97, "gamma": 77.2}}}, "ground_state": {"method": "r²SCAN", "program": "dft", "energy_above_hull_meV_per_atom": 77, "magnetic_order": "none"}, "notes_on_the_results": {"notes": ["Another cut of this face gives 3.26 J/m², as the mean of its two sides."]}, "run_times": {"this_property": ["The learned potential PET-OMat, first guess at the structure, which DFT may not use (10 atoms): 12 s on 4 vCPUs (AMD EPYC).", "The learned potential PET-OMat, screening and relaxations of candidate slabs, 3 runs (at most 112 atoms): from 83 s (1 face) to 5.4 min (17 faces) on 16 vCPUs (AMD EPYC), summing to 8.3 min.", "r²SCAN relaxation in a fixed cell (20 atoms, 72 k-points, cell with vacuum, 5 steps): 24 s on 16 vCPUs (Intel Xeon).", "r²SCAN single point, 2 runs: 51 s (20 atoms, 162 k-points, cell with vacuum) and 75 s (10 atoms, 1,620 k-points) on 4 vCPUs (Intel Xeon).", "r²SCAN relaxation in a fixed cell, 3 runs (cell with vacuum): from 83 s (30 atoms, 72 k-points, 6 steps) to 1.9 min (60 atoms, 36 k-points, 6 steps) on 16 vCPUs (AMD EPYC), summing to 5.0 min.", "r²SCAN single point, 6 runs: from 30 s (10 atoms, 1,584 k-points) to 2.2 min (60 atoms, 72 k-points, cell with vacuum) on 16 vCPUs (AMD EPYC), summing to 7.0 min.", "Together these used 5.7 vCPU-hours.", "These runs were for 4 cuts of its faces together."]}}